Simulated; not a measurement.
{"material": "amorphous SiO₂/largely crystalline HfO₂ with an oxide layer of Sc", "family": "dipole layers between amorphous silica and largely crystalline hafnia", "design": {"dopant": "Sc", "codopant": null, "share": 50}, "added_cations_1e14_per_cm2": {"Sc": 7.26}, "method": "Learned potentials made this structure. NEP89 quenched the two films, and PET-MAD relaxed them, and then, with every mass set to 25 u, melted the middle of the stack at 5000 K, held it at 3200 K for 4.5 ps, cooled it to 1400 K in 9 ps and then to 100 K, and relaxed it. r²SCAN at 500 eV (PAW, Γ point, dipole correction) then relaxed it for up to 12 steps, towards 0.12 eV/Å. Atoms tagged 0 stayed where the potentials put them, and those tagged 2 moved as one body. The undoped stacks' and crystalline oxides' values were calculated beforehand in the DFT code, with the same PAW files. A threshold shift is the vacuum step of a blank, which is the same stack with a layer of HfO₂, less this stack's.", "check_against_measurements": "This method missed its check: for six elements, differences between mean shifts were 0.32 V off, where 0.25 was allowed and predicting no change gives 0.44. That supports a large change's direction, and not its size. The other quantities are unchecked. Measured with Sc alone, in other stacks: −0.05 V for a whole film of its oxide, with fixed charge taken out (Adachi et al., ECS Transactions 11(4), 157, 2007).", "limits": "There is no silicon channel, gate metal or fixed charge, and the layer was put at the interface by hand. The potentials have no explicit long-range electrostatics. PET-MAD's energies favour large dipoles more than r²SCAN's do, so it probably exaggerates differences between layers. The slab's free faces can set its gap. The melt's height is fixed by an assumed volume for each oxide, which the added thickness mostly repeats.", "note": "This is one small glass. Its step scatters from glass to glass by 0.6 to 1.2 V, depending on the layer, so only the mean of many is a prediction. A state's shares are as the DFT code divides it among the atoms, and another division would give other shares.", "zero_of_the_shifts": "The blank only adds HfO₂ to HfO₂, which should shift nothing, yet its vacuum step lies 0.26 ± 0.05 V from that of the stack with no layer, for an unknown cause. So the zero of these shifts is unsure by about that much, and those from the blank were mostly more negative than the measured ones. This layer's mean shift is negative from the blank and positive from the stack with no layer, so the calculation doesn't show which way it moves a threshold.", "threshold_shift_of_all_cells_V": {"mean": -0.062, "standard_error": 0.065, "cells": 127, "mean_from_the_stack_with_no_layer": 0.209}, "r2SCAN": {"vacuum_step_hafnia_less_silica_eV": -1.086, "slab_gap_eV": 4.191, "highest_filled_state_shares": {"O": 0.95, "Si": 0.0, "Hf": 0.05, "Sc": 0.0}, "lowest_empty_state_shares": {"O": 0.17, "Si": 0.01, "Hf": 0.0, "Sc": 0.81}, "threshold_shift_V": -0.434, "largest_force_left_eV_per_angstrom": 0.078, "dopants": {"Sc": {"effective_coordination_number": 4.48, "oxygen_bond_angstrom": 2.068, "share_of_its_oxygens_on_Si": 0.63, "share_of_its_oxygens_on_Hf": 0.44}}, "Si_O_Si_bridges": 38, "oxygens_on_one_Si": 20, "O_O_bonds": 0}, "structure_from_the_learned_potentials": {"cell_angstrom": [10.5, 10.5, 29.0], "elements": "O Si O Si O O O Si O O Si Si O O Si Si O Si O Si O O O O O O Si O O Si Si O Si O O O O O O O O O Si O Si Si Si Si O O O O O O O O Si Si O O O O Si Si O O Si O O O O Si O O Hf O Hf O O O O O O O Hf Hf O Hf O O O O O O O O O O O Hf O Hf O O O Hf Hf O Hf O Hf O O O O Hf O O O O O Hf Hf Hf O Hf O Hf O O O O O Hf Hf O Hf Hf Hf O Hf O Hf O O O O Sc Sc Sc O O Sc Sc O O O Sc Sc O O O Sc O", "tags": "10011010111001110001011000111001110010000001100101111000100010110011111012112111111111122212211122222221211122212221212122211111222121122221112211111111111111111111", "positions_angstrom": [[3.229, 10.337, 11.469], [8.084, 5.656, 6.737], [2.458, 1.23, 7.933], [8.002, 3.529, 13.581], [3.472, 4.897, 11.77], [4.621, 7.228, 5.642], [2.463, 3.026, 9.987], [8.967, 0.831, 7.321], [1.474, 6.245, 13.356], [4.296, 1.019, 16.298], [3.01, 3.386, 11.48], [7.81, 8.662, 6.938], [7.625, 8.585, 8.572], [8.32, 6.781, 10.549], [4.391, 6.204, 11.648], [7.926, 8.303, 10.141], [8.011, 5.58, 8.365], [2.859, 3.557, 5.904], [8.404, 7.239, 6.41], [9.837, 8.836, 15.349], [5.014, 1.647, 7.38], [8.674, 9.361, 16.401], [5.808, 6.308, 15.157], [6.356, 9.006, 6.306], [0.539, 3.223, 8.102], [4.599, 8.04, 8.105], [5.917, 2.177, 11.506], [7.728, 5.114, 13.9], [9.462, 9.754, 14.04], [5.016, 5.669, 6.056], [3.93, 6.607, 8.532], [9.457, 4.298, 10.379], [1.218, 7.367, 9.35], [1.606, 3.271, 12.296], [9.648, 1.973, 6.372], [4.716, 5.544, 7.634], [0.73, 0.476, 10.853], [10.43, 6.488, 9.089], [6.643, 5.344, 5.972], [5.637, 10.237, 8.895], [2.336, 6.854, 8.289], [2.965, 3.714, 7.515], [6.07, 1.26, 8.527], [9.028, 1.237, 12.284], [1.985, 7.395, 12.37], [10.417, 3.417, 6.583], [4.815, 8.59, 6.576], [1.755, 10.396, 12.112], [9.85, 0.458, 8.616], [1.671, 6.985, 10.833], [6.777, 10.417, 14.641], [10.148, 4.831, 18.061], [4.474, 6.476, 10.058], [3.967, 4.629, 5.309], [7.546, 1.38, 7.879], [0.984, 8.976, 9.181], [3.635, 2.51, 16.315], [3.644, 0.997, 6.791], [3.87, 9.921, 6.361], [9.304, 4.615, 6.352], [4.351, 2.553, 11.843], [1.226, 3.705, 5.6], [9.088, 5.676, 9.613], [6.649, 6.353, 13.738], [8.76, 9.914, 6.533], [3.258, 1.998, 5.544], [10.423, 10.031, 9.794], [1.364, 8.867, 12.579], [6.06, 2.246, 9.866], [5.793, 5.998, 12.401], [9.205, 9.263, 10.562], [2.073, 2.758, 8.468], [6.465, 10.299, 17.536], [3.164, 9.074, 21.869], [8.412, 3.652, 18.332], [10.033, 7.425, 17.9], [1.412, 7.96, 22.155], [3.028, 2.744, 17.852], [10.326, 9.954, 18.754], [3.292, 5.442, 17.217], [8.136, 0.07, 19.652], [7.533, 4.92, 16.922], [6.864, 2.366, 17.854], [8.49, 7.787, 20.032], [1.286, 8.846, 17.996], [3.39, 6.494, 19.252], [4.805, 8.73, 15.973], [10.162, 0.047, 23.258], [8.411, 4.144, 23.684], [4.91, 4.144, 23.691], [3.644, 7.462, 12.362], [8.414, 1.339, 23.632], [1.414, 9.398, 23.681], [4.964, 7.605, 20.071], [5.026, 3.351, 15.995], [1.34, 7.73, 19.891], [10.161, 9.074, 21.868], [8.411, 9.396, 23.683], [4.911, 6.587, 23.634], [3.163, 5.294, 23.26], [10.159, 1.297, 21.673], [3.164, 0.044, 23.26], [1.409, 6.588, 23.626], [8.368, 2.532, 20.059], [1.408, 1.34, 23.63], [10.005, 1.251, 19.551], [10.273, 6.262, 19.572], [2.48, 0.022, 18.218], [6.662, 0.045, 23.26], [3.164, 3.824, 21.869], [8.41, 2.709, 22.158], [4.754, 0.08, 19.427], [6.658, 3.825, 21.87], [3.164, 1.298, 21.678], [4.912, 9.395, 23.687], [1.638, 4.313, 17.398], [6.656, 6.548, 21.678], [1.702, 5.265, 19.286], [6.659, 9.076, 21.868], [1.338, 2.156, 20.02], [10.162, 6.547, 21.673], [8.41, 7.96, 22.157], [6.66, 5.293, 23.262], [4.368, 9.755, 17.525], [5.271, 5.443, 18.75], [8.404, 9.059, 18.372], [4.9, 2.527, 20.049], [3.209, 1.486, 19.551], [1.415, 4.146, 23.683], [3.163, 6.548, 21.676], [4.915, 1.338, 23.636], [9.687, 3.511, 13.301], [8.413, 6.586, 23.627], [5.456, 5.153, 16.732], [6.734, 6.602, 19.566], [10.163, 3.822, 21.868], [4.912, 7.957, 22.159], [1.414, 2.709, 22.156], [10.163, 5.294, 23.257], [9.513, 7.292, 15.075], [6.464, 1.189, 19.462], [2.399, 3.185, 15.501], [4.911, 2.707, 22.16], [6.66, 1.299, 21.676], [0.502, 4.915, 15.788], [3.199, 8.044, 18.025], [7.018, 7.612, 17.812], [10.168, 2.741, 11.415], [6.481, 1.39, 15.996], [9.367, 5.941, 16.415], [1.271, 0.846, 13.326], [7.887, 2.48, 14.819], [6.662, 8.626, 15.692], [5.013, 9.795, 10.711], [6.105, 0.61, 11.897], [0.777, 9.102, 16.057], [6.739, 8.756, 11.143], [7.59, 9.892, 12.895], [9.939, 1.184, 13.968], [9.859, 2.303, 17.896], [6.97, 3.126, 12.338], [8.294, 5.254, 19.652], [1.169, 4.453, 13.987], [7.157, 7.896, 13.743]]}, "structure_after_r2SCAN": {"cell_angstrom": [10.5, 10.5, 29.0], "elements": "O Si O Si O O O Si O O Si Si O O Si Si O Si O Si O O O O O O Si O O Si Si O Si O O O O O O O O O Si O Si Si Si Si O O O O O O O O Si Si O O O O Si Si O O Si O O O O Si O O Hf O Hf O O O O O O O Hf Hf O Hf O O O O O O O O O O O Hf O Hf O O O Hf Hf O Hf O Hf O O O O Hf O O O O O Hf Hf Hf O Hf O Hf O O O O O Hf Hf O Hf Hf Hf O Hf O Hf O O O O Sc Sc Sc O O Sc Sc O O O Sc Sc O O O Sc O", "tags": "10011010111001110001011000111001110010000001100101111000100010110011111012112111111111122212211122222221211122212221212122211111222121122221112211111111111111111111", "positions_angstrom": [[3.192, 10.43, 11.46], [8.084, 5.656, 6.737], [2.458, 1.23, 7.933], [7.895, 3.583, 13.487], [3.373, 4.936, 11.805], [4.621, 7.228, 5.642], [2.49, 3.044, 9.963], [8.967, 0.831, 7.321], [1.443, 6.345, 13.36], [3.925, 1.07, 15.988], [2.938, 3.424, 11.472], [7.81, 8.662, 6.938], [7.625, 8.585, 8.572], [8.313, 6.802, 10.551], [4.328, 6.212, 11.624], [7.916, 8.318, 10.136], [8.011, 5.58, 8.365], [2.859, 3.557, 5.904], [8.404, 7.239, 6.41], [9.573, 8.849, 15.126], [5.014, 1.647, 7.38], [8.344, 9.324, 16.123], [5.543, 6.351, 14.909], [6.356, 9.006, 6.306], [0.539, 3.223, 8.102], [4.599, 8.04, 8.105], [5.832, 2.24, 11.432], [7.649, 5.179, 13.865], [9.277, 9.826, 13.849], [5.016, 5.669, 6.056], [3.93, 6.607, 8.532], [9.419, 4.311, 10.349], [1.217, 7.368, 9.347], [1.491, 3.302, 12.194], [9.648, 1.973, 6.372], [4.716, 5.544, 7.634], [0.706, 0.512, 10.821], [10.43, 6.488, 9.089], [6.643, 5.344, 5.972], [5.637, 10.237, 8.895], [2.336, 6.854, 8.289], [2.965, 3.714, 7.515], [6.07, 1.26, 8.527], [8.927, 1.287, 12.183], [1.973, 7.468, 12.368], [10.417, 3.417, 6.583], [4.815, 8.59, 6.576], [1.715, 10.469, 12.098], [9.85, 0.458, 8.616], [1.67, 7.025, 10.836], [6.5, 10.48, 14.419], [9.752, 4.848, 17.795], [4.431, 6.453, 10.044], [3.967, 4.629, 5.309], [7.546, 1.38, 7.879], [0.984, 8.976, 9.181], [3.282, 2.562, 16.027], [3.644, 0.997, 6.791], [3.87, 9.921, 6.361], [9.304, 4.615, 6.352], [4.288, 2.609, 11.842], [1.226, 3.705, 5.6], [9.075, 5.701, 9.611], [6.544, 6.394, 13.61], [8.76, 9.914, 6.533], [3.258, 1.998, 5.544], [10.418, 10.031, 9.788], [1.348, 8.939, 12.554], [5.993, 2.313, 9.802], [5.779, 5.975, 12.25], [9.195, 9.275, 10.554], [2.073, 2.758, 8.468], [6.08, 10.334, 17.192], [2.743, 9.111, 21.566], [8.008, 3.696, 18.044], [9.638, 7.452, 17.624], [0.991, 7.996, 21.852], [2.672, 2.782, 17.562], [9.93, 10.001, 18.495], [2.916, 5.486, 16.95], [7.727, 0.124, 19.339], [7.126, 4.986, 16.687], [6.453, 2.417, 17.574], [8.076, 7.834, 19.738], [0.907, 8.892, 17.781], [3.017, 6.535, 18.956], [4.401, 8.772, 15.66], [9.741, 0.084, 22.954], [7.99, 4.181, 23.381], [4.489, 4.18, 23.388], [3.638, 7.505, 12.338], [7.993, 1.375, 23.33], [0.993, 9.435, 23.378], [4.565, 7.648, 19.774], [4.66, 3.417, 15.7], [0.923, 7.774, 19.623], [9.74, 9.111, 21.565], [7.99, 9.433, 23.38], [4.49, 6.624, 23.331], [2.742, 5.331, 22.957], [9.738, 1.334, 21.37], [2.743, 0.08, 22.957], [0.988, 6.625, 23.323], [7.965, 2.584, 19.761], [0.987, 1.376, 23.327], [9.596, 1.301, 19.251], [9.858, 6.293, 19.282], [2.082, 0.072, 17.943], [6.241, 0.082, 22.957], [2.743, 3.861, 21.566], [7.989, 2.745, 21.855], [4.366, 0.127, 19.102], [6.237, 3.862, 21.567], [2.743, 1.334, 21.375], [4.491, 9.432, 23.384], [1.265, 4.347, 17.177], [6.236, 6.585, 21.375], [1.311, 5.326, 19.009], [6.238, 9.113, 21.565], [0.928, 2.224, 19.702], [9.74, 6.583, 21.37], [7.99, 7.996, 21.854], [6.239, 5.33, 22.959], [3.962, 9.809, 17.198], [4.883, 5.478, 18.476], [8.025, 9.095, 18.092], [4.488, 2.566, 19.747], [2.803, 1.52, 19.259], [0.994, 4.183, 23.38], [2.742, 6.584, 21.373], [4.494, 1.375, 23.333], [9.563, 3.541, 13.205], [7.992, 6.622, 23.324], [5.073, 5.211, 16.458], [6.338, 6.645, 19.273], [9.742, 3.859, 21.565], [4.491, 7.994, 21.856], [0.992, 2.745, 21.853], [9.742, 5.331, 22.954], [9.374, 7.305, 14.794], [6.058, 1.238, 19.172], [2.045, 3.223, 15.216], [4.49, 2.744, 21.857], [6.239, 1.336, 21.373], [0.172, 4.951, 15.572], [2.814, 8.094, 17.751], [6.596, 7.683, 17.53], [10.093, 2.721, 11.33], [6.146, 1.443, 15.728], [9.014, 5.96, 16.101], [1.162, 0.917, 13.286], [7.714, 2.53, 14.703], [6.285, 8.703, 15.469], [4.948, 9.802, 10.682], [6.027, 0.671, 11.78], [0.475, 9.194, 15.854], [6.7, 8.791, 11.089], [7.479, 9.97, 12.762], [9.823, 1.24, 13.898], [9.434, 2.316, 17.578], [6.88, 3.209, 12.241], [7.893, 5.3, 19.37], [0.987, 4.529, 13.83], [7.022, 7.937, 13.632]]}, "run_times": ["melt and quench of 2 cells with the learned potential PET-MAD, 64 runs (164 atoms): 3,988 to 5,623 s each on 4 vCPUs (AMD EPYC).", "r²SCAN relaxation, 127 runs (164 atoms): 100 to 1,087 s each on 16 vCPUs (AMD EPYC, Intel Xeon).", "HSE06 single point, 4 runs (164 atoms): 388 to 533 s each on 16 vCPUs (AMD EPYC)."]}